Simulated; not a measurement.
{"formula": "Ca4PtO6", "space_group": "R-3c", "property": "effective masses", "method": {"name": "r²SCAN without spin–orbit coupling or phonons, as the bare bands' conductivity masses, averaged over each edge's carriers at 300 K", "program": "The DFT code and BoltzTraP2 26.3.1"}, "notes": ["A carrier's mass is the harmonic mean over directions.", "The distance to the next band is the least at one k-point, among the states within 0.1 eV of the edge.", "Spin–orbit coupling on its heavy atoms can change the masses markedly.", "Coordinates of k are in the reciprocal axes of the conventional cell.", "The remaining notes are on the crystal's structure and ground state.", "In our tests on compounds of Rh, Ir, Pd, Pt or Au with oxygen or a halogen, the gap in r²SCAN was typically 30 to 50% narrower than HSE06's, which may itself be too wide."], "caution": "Some of these results are doubtful; see the notes after them.", "structure": {"cell": {"a": 9.317, "c": 11.209}, "sites": [["Ca", "6a", 0, 0, 0.25], ["Ca", "18e", 0.3634, 0, 0.25], ["Pt", "6b", 0, 0, 0], ["O", "36f", 0.0335, 0.1924, 0.3951]], "relaxed_in": "r²SCAN", "starting_structure": "a measured one from the Crystallography Open Database"}, "values": {"electron_mass_mₑ": 2.9, "electron_masses_by_direction_mₑ": {"in the ab plane": 2.6, "along c": 3.7}, "electron_density_of_states_mass_mₑ": 6.0, "effective_density_of_conduction_states_at_300_K_per_cm3": 3.7e+20, "conduction_bottom_at": "Γ", "distance_to_the_next_conduction_band_eV": 0.0, "hole_mass_mₑ": 4.2, "hole_masses_by_direction_mₑ": {"in the ab plane": 3.7, "along c": 5.6}, "hole_density_of_states_mass_mₑ": 9.3, "effective_density_of_valence_states_at_300_K_per_cm3": 7.1e+20, "valence_top_at": "zone-boundary point k = (0.5, 0.5, 0)", "distance_to_the_next_valence_band_eV": 0.0}, "ground_state": {"method": "r²SCAN", "program": "dft", "energy_above_hull_meV_per_atom": 5, "magnetic_order": "none"}, "notes_on_the_results": {"notes": ["Two bands meet at the conduction bottom.", "HSE06 puts the valence top at Γ, so the holes' masses may differ from these."], "on_the_method": {"known_error": "We have no test on bands as narrow as its holes', whose masses depend strongly on the functional, and whose real carriers often hop as small polarons."}}, "run_times": {"this_property": ["r²SCAN single point with band energies, 2 runs (22 atoms, 32 k-points): 7 s (bands at 10 k-points) and 11 s (bands at 28 k-points) on 4 vCPUs (AMD EPYC).", "r²SCAN single point with band energies, 4 runs (22 atoms, 32 k-points): from 21 s (bands at 176 k-points) to 48 s (bands at 320 k-points) on 16 vCPUs, summing to 1.9 min.", "BoltzTraP2, band interpolation and Boltzmann transport (22 atoms, 10 bands, 437 irreducible k-points): 14 s on 4 vCPUs (Intel Xeon).", "Together these used 33 vCPU-minutes."]}}